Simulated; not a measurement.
{"formula": "MgAu6Zn6", "space_group": "P6/mmm", "property": "relaxed structure and formation energy", "method": {"name": "r²SCAN", "program": "dft", "known_error": "On alloys and other crystals with few anions or none in our tests, it missed measured formation enthalpies by 0.05 eV per atom and volumes by 1.5% on average. Its competing phases and elements may have used any of our builds. Put on one zero, their energies agreed within 0.13 meV per atom in nine of ten, but about one magnetic run in fifty ended in another state."}, "notes": ["A learned potential took the relaxation's first steps, and DFT finished it. No distortion of lower symmetry was looked for, except any that an order of spins or orbitals brings, so the crystal may be unstable against one.", "The values with spin–orbit coupling rest on a further run, with no atom moved. All the others leave it out.", "The hull is built from a list of measured and predicted phases of these elements, in the same method. Most of those were relaxed by a learned potential and then loosely by DFT, which in a few left the potential's cell as it was.", "In our tests the cohesive energies of 22 transition metals missed by 0.4 eV per atom on average, and a compound carries its elements' errors in proportion.", "The states at the Fermi level are averaged over about 0.1 eV.", "A label such as Au1 counts that element's sites, in the structure's order.", "The formation energy is relative to hcp Mg, fcc Au and hcp Zn.", "Our list of phases has no other structure of this formula, so none was compared."], "values": {"formation_energy_eV_per_atom": -0.258, "energy_above_hull_meV_per_atom": 27, "cohesive_energy_eV_per_atom": 2.65, "band_gap_eV": 0.0, "states_at_fermi_level_per_eV_per_atom": 0.26, "unenhanced_sommerfeld_coefficient_mJ_per_K2_per_mol_of_atoms": 0.62, "density_g_per_cm3": 12.57, "volume_Å3_per_atom": 16.25, "magnetic_order": "none", "formation_energy_with_spin_orbit_eV_per_atom": -0.263, "band_gap_with_spin_orbit_eV": 0.0, "states_at_fermi_level_with_spin_orbit_per_eV_per_atom": 0.27, "dimensions_of_bonding": 3, "is_polar": false, "nearest_neighbours_Å": {"Zn–Zn": 2.62, "Au–Zn": 2.67, "Mg–Au": 2.95}, "neighbours": {"Mg": "8 Au (2 at 2.95 and 6 at 3.03 Å) and 12 Zn at 3.43 Å", "Au1": "6 Zn at 2.67 Å, 3 Mg at 3.03 Å and 3 Au at 3.03 Å", "Au2": "6 Zn at 2.70 Å and 9 Au (3 at 3.03 and 6 at 3.37 Å)", "Au3": "6 Zn at 2.73 Å, 1 Mg at 2.95 Å and 7 Au (1 at 2.97 and 6 at 3.37 Å)", "Zn": "4 Zn at 2.62 Å, 6 Au (2 at 2.67, 2 at 2.70 and 2 at 2.73 Å) and 2 Mg at 3.43 Å [distorted icosahedron]"}, "lowest_mixture_of_other_formulas": [{"formula": "AuZn", "space_group": "P2_13", "share_of_atoms": 0.538, "formation_energy_eV_per_atom": -0.232, "structure_is_by_analogy": true}, {"formula": "MgAu2Zn", "space_group": "P6_3/mmc", "share_of_atoms": 0.308, "formation_energy_eV_per_atom": -0.431, "structure_is_from": "OQMD"}, {"formula": "AuZn3", "space_group": "Pm-3n", "share_of_atoms": 0.154, "formation_energy_eV_per_atom": -0.18, "structure_is_from": "the Materials Project"}], "energy_above_that_mixture_meV_per_atom": 27}, "structure": {"cell": {"a": 5.242, "c": 8.875}, "sites": [["Mg", "1a", 0, 0, 0], ["Au", "2c", "1/3", "2/3", 0], ["Au", "2d", "1/3", "2/3", 0.5], ["Au", "2e", 0, 0, 0.3328], ["Zn", "6i", 0.5, 0, 0.2485]], "relaxed_in": "r²SCAN", "before_relaxation": {"source": "a calculated one from the Alexandria database", "space_group": "P6/mmm", "cell": {"a": 5.275, "c": 9.074}, "sites": [["Mg", "1a", 0, 0, 0], ["Au", "2c", "1/3", "2/3", 0], ["Au", "2d", "1/3", "2/3", 0.5], ["Au", "2e", 0, 0, 0.3353], ["Zn", "6i", 0.5, 0, 0.2476]]}}, "notes_on_the_results": {"notes": ["The AuZn in the mixture lies 10 meV per atom below a measured form, which is in space group Pm-3m (COD 1510322).", "No lower state came from starting with parallel spins."]}, "run_times": {"relaxation_and_ground_state": ["The learned potential PET-MAD, first guess at the structure, which DFT may not use (13 atoms): 13 s on 4 vCPUs (AMD EPYC).", "r²SCAN single point, 5 runs (13 atoms): from 17 s (75 k-points, spin-polarised) to 48 s (600 k-points) on 4 vCPUs (Intel Xeon), summing to 2.6 min.", "r²SCAN relaxation, 2 runs (13 atoms, 6 steps): 15 s (600 k-points) and 16 s (245 k-points) on 16 vCPUs.", "r²SCAN single point with band energies (13 atoms, 320 k-points, bands at 125 k-points): 32 s on 16 vCPUs (Intel Xeon).", "r²SCAN single point with density of states (13 atoms, 144 k-points, 1,152-point k-mesh for the density of states): 11 s on 16 vCPUs (AMD EPYC).", "r²SCAN+SOC single point with density of states (13 atoms, 144 k-points, 1,152-point k-mesh for the density of states): 53 s on 16 vCPUs (Intel Xeon).", "Together these used 45 vCPU-minutes."]}}